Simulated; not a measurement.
{"material": "amorphous Lu₀.₈Hf₀.₂O₁.₆ on monolayer WS₂", "family": "amorphous insulators on monolayer channels", "design": {"channel": "WS2", "host": "Lu", "guest": "Hf", "share": 0.2, "nitrogen": 0}, "what": "one periodic stack of amorphous Lu₀.₈Hf₀.₂O₁.₆ and monolayer WS₂, with two interfaces", "formula": "Hf8Lu32W12H8O68S24", "method": "A stack is periodic, with one perfect trigonal prismatic sheet of 12 formula units between the two faces of a film of the insulator. The film was melted and quenched alone by the learned potential PET-MAD, with every mass set to 25 u, and four hydrogens on each face, which extra anions balance (two H₂O in an oxide). Restraints kept it within 21 Å, the anions apart, and each hydrogen on an anion near its face. That potential, with D3's dispersion, laid the sheet on the film and set the stack's height. Then r²SCAN+rVV10 relaxed its atoms for up to about eight steps at Γ, and r²SCAN at one other k-point lined up the sheet and the film's middle by the potentials at their atoms. The insulator's edges are medians over 6 cells of the glass alone, which PET-MAD quenched and r²SCAN relaxed. They are from PBE0 with 1/ε∞ of exact exchange, in one snapshot of PET-MAD's zero-point and 300 K vibrations. The sheet is cut from the 2H crystal, as r²SCAN+rVV10 relaxes that. Its edges are the free sheet's in HSE06, each moved as spin–orbit coupling moves r²SCAN's. The code is our DFT code, but for the crystal, the spin–orbit shifts and the glass's ε∞, which are VASP's.", "check_against_measurements": {"summary": "This method failed its check, against 20 barriers for holes by photoemission on MoS₂ and WS₂ of one or more layers. A change of insulator was 1.31 eV off (root mean square), where 0.5 was allowed and predicting no change gives 1.28. The values were 1.0 eV off, and the worst, one each of TiO₂ and ZnO, 2.5 eV. Three changes of channel on silica were 0.95 eV off, against 0.57. Six conduction edges by internal photoemission were from 0.4 eV too low to 1.4 eV too high. These figures are from before hydrogen was tethered to the anions in the melt. The channel's gap, which the barrier for electrons subtracts, is unchecked, as are the density, the permittivity and the bonds.", "properties": {}}, "caveats": ["The barriers rest on the dipoles of the film's faces, which the potential and the assumed amount of hydrogen set, and the standard errors leave that out. The potential feels no long-range field, and nothing keeps a film unpolarised. So a stack's barriers are for the film's middle, between faces whose own can differ by 2 eV. An insulator that is grown on a sheet may meet it quite differently, and its screening of the sheet's gap isn't included.", "A stack has a gap if r²SCAN gives it over 0.3 eV at its one k-point. The others are averaged in, and the mean is unsound if they are the majority.", "By our own rule, a cell is partly crystallised if its cations' strongest Bragg peak is over half a perfect crystal's. Glassy ones have 0.15 to 0.4 of it, and some lie between.", "The hybrid's gaps of these glasses can miss those of real films by about 2 eV either way. Silica's is 9.9 eV against a measured 8.9 (Afanas'ev and Stesmans, 2000).", "The quick quench leaves defects in some films, such as molecules of water, or silicon with under four anions."], "this_stack": {"electron_barrier_ev": 2.644, "hole_barrier_ev": 1.08, "r2scan_gap_at_one_k_point_ev": 2.096}, "mean_of_all_stacks": {"electron_barrier_ev": 2.719, "hole_barrier_ev": 1.005, "percent_with_a_gap": 100.0}, "partly_crystallised": false, "strongest_bragg_peak_of_the_cations": 0.435, "closest_pair_across_without_hydrogen": {"atoms": "S–O", "angstrom": 2.96}, "hydrogens_on_no_anion": 0, "oxygens_with_two_or_more_hydrogens": 0, "quench_ps": 15.0, "structure_from_learned_potential": {"lattice_angstrom": [[10.97, 0.0, 0.0], [-5.485, 9.5, 0.0], [0.0, 0.0, 23.493]], "sites_fractional": [["W", 0.1563, 0.6553, 0.0619], ["S", 0.8245, 0.3226, 0.9962], ["S", 0.8233, 0.3204, 0.1289], ["W", 0.3233, 0.987, 0.0615], ["S", 0.9879, 0.655, 0.9973], ["S", 0.9905, 0.6546, 0.1294], ["W", 0.1567, 0.1549, 0.0618], ["S", 0.8241, 0.8216, 0.9966], ["S", 0.8224, 0.8221, 0.129], ["W", 0.3249, 0.4874, 0.0616], ["S", 0.9889, 0.1545, 0.9951], ["S", 0.9899, 0.1546, 0.1283], ["W", 0.489, 0.8205, 0.0609], ["S", 0.1567, 0.4869, 0.9964], ["S", 0.1577, 0.4881, 0.1271], ["W", 0.4879, 0.3191, 0.0622], ["S", 0.1549, 0.9862, 0.996], ["S", 0.1578, 0.9888, 0.1284], ["W", 0.6562, 0.655, 0.0626], ["S", 0.3232, 0.3203, 0.9951], ["S", 0.3227, 0.3207, 0.1285], ["W", 0.8231, 0.9881, 0.0619], ["S", 0.4914, 0.6542, 0.995], ["S", 0.4896, 0.6555, 0.1281], ["W", 0.657, 0.1545, 0.0618], ["S", 0.3212, 0.8198, 0.9942], ["S", 0.3237, 0.8211, 0.1278], ["W", 0.8236, 0.4876, 0.0632], ["S", 0.4908, 0.1541, 0.9952], ["S", 0.4898, 0.1536, 0.1281], ["W", 0.9892, 0.821, 0.0632], ["S", 0.6554, 0.4865, 0.9976], ["S", 0.6552, 0.487, 0.1289], ["W", 0.9893, 0.3203, 0.0621], ["S", 0.6569, 0.9882, 0.9948], ["S", 0.6555, 0.9871, 0.1278], ["O", 0.7731, 0.3336, 0.5458], ["Lu", 0.6606, 0.4117, 0.491], ["O", 0.3594, 0.6774, 0.8627], ["O", 0.0634, 0.0521, 0.3707], ["O", 0.9468, 0.8691, 0.6793], ["Lu", 0.3133, 0.301, 0.5367], ["Lu", 0.5348, 0.1507, 0.849], ["O", 0.2777, 0.4694, 0.3194], ["O", 0.5862, 0.689, 0.513], ["Lu", 0.4564, 0.7856, 0.51], ["Lu", 0.9969, 0.0988, 0.4468], ["O", 0.5275, 0.36, 0.5629], ["O", 0.3764, 0.3665, 0.7712], ["O", 0.3827, 0.7424, 0.5995], ["Lu", 0.8954, 0.8664, 0.5894], ["O", 0.799, 0.6346, 0.56], ["O", 0.8828, 0.959, 0.7698], ["O", 0.71, 0.1079, 0.8255], ["O", 0.4841, 0.2925, 0.6743], ["Lu", 0.0235, 0.7503, 0.7261], ["O", 0.0535, 0.4858, 0.2505], ["O", 0.7972, 0.6428, 0.8899], ["Hf", 0.1375, 0.899, 0.4989], ["O", 0.9023, 0.2191, 0.4854], ["O", 0.7313, 0.1541, 0.6412], ["O", 0.1655, 0.0754, 0.7621], ["O", 0.5502, 0.1946, 0.7604], ["O", 0.6551, 0.0073, 0.5416], ["Lu", 0.7223, 0.1552, 0.7358], ["O", 0.0499, 0.764, 0.821], ["Hf", 0.3872, 0.1881, 0.4173], ["O", 0.0558, 0.0434, 0.8714], ["Lu", 0.8865, 0.829, 0.8398], ["O", 0.3042, 0.8742, 0.5049], ["Hf", 0.0173, 0.0776, 0.7008], ["O", 0.5748, 0.5543, 0.6853], ["O", 0.0943, 0.5682, 0.5383], ["Lu", 0.4006, 0.5048, 0.3988], ["O", 0.7773, 0.9579, 0.4244], ["O", 0.3778, 0.7514, 0.3346], ["O", 0.6988, 0.3567, 0.8785], ["O", 0.0706, 0.7699, 0.4334], ["Lu", 0.5975, 0.59, 0.5916], ["O", 0.0664, 0.6308, 0.6618], ["O", 0.051, 0.502, 0.3817], ["O", 0.1307, 0.7388, 0.3257], ["O", 0.9887, 0.3733, 0.6264], ["O", 0.1698, 0.6134, 0.7756], ["Lu", 0.6605, 0.4332, 0.7309], ["Lu", 0.3505, 0.0942, 0.7122], ["Lu", 0.8804, 0.5325, 0.8411], ["O", 0.8463, 0.407, 0.7663], ["Lu", 0.9085, 0.1209, 0.8327], ["O", 0.5775, 0.2226, 0.4412], ["Lu", 0.0274, 0.4419, 0.7154], ["Lu", 0.6886, 0.1007, 0.4543], ["O", 0.6231, 0.9319, 0.7229], ["O", 0.8914, 0.7523, 0.3254], ["Lu", 0.5864, 0.9303, 0.6308], ["O", 0.4025, 0.93, 0.8334], ["O", 0.136, 0.3328, 0.5408], ["O", 0.7634, 0.4327, 0.658], ["O", 0.3796, 0.1978, 0.8724], ["Lu", 0.2875, 0.8101, 0.406], ["Lu", 0.9182, 0.5363, 0.5909], ["O", 0.2127, 0.1869, 0.663], ["O", 0.238, 0.4713, 0.6992], ["O", 0.381, 0.2997, 0.3542], ["O", 0.0872, 0.8499, 0.5797], ["O", 0.9373, 0.078, 0.6164], ["O", 0.6879, 0.8001, 0.6277], ["Lu", 0.1122, 0.9245, 0.3223], ["O", 0.7589, 0.9097, 0.87], ["O", 0.7076, 0.1011, 0.3547], ["O", 0.2347, 0.1105, 0.4835], ["O", 0.8019, 0.6501, 0.7673], ["Lu", 0.251, 0.8309, 0.6201], ["Lu", 0.6031, 0.2485, 0.6131], ["Lu", 0.6981, 0.7673, 0.7208], ["Hf", 0.1823, 0.582, 0.3136], ["O", 0.3712, 0.4623, 0.6014], ["O", 0.1413, 0.319, 0.8362], ["O", 0.3133, 0.614, 0.4521], ["Lu", 0.5973, 0.8684, 0.3602], ["O", 0.5057, 0.9034, 0.4312], ["O", 0.1614, 0.092, 0.2622], ["Hf", 0.2422, 0.21, 0.8265], ["Lu", 0.7478, 0.7532, 0.4532], ["O", 0.6028, 0.6843, 0.3817], ["O", 0.0662, 0.5762, 0.8887], ["O", 0.3028, 0.0027, 0.3778], ["Lu", 0.9356, 0.6142, 0.3774], ["Lu", 0.0978, 0.4398, 0.4661], ["Lu", 0.1806, 0.2494, 0.3271], ["Lu", 0.566, 0.8602, 0.8293], ["Hf", 0.8792, 0.2069, 0.5755], ["O", 0.1611, 0.311, 0.4168], ["Lu", 0.3152, 0.5299, 0.7951], ["Hf", 0.3656, 0.3892, 0.683], ["O", 0.4402, 0.0308, 0.6342], ["O", 0.2318, 0.8792, 0.7057], ["O", 0.9485, 0.9146, 0.4991], ["Hf", 0.2259, 0.7435, 0.8405], ["Lu", 0.2035, 0.5104, 0.5999], ["O", 0.4434, 0.3818, 0.4624], ["O", 0.7722, 0.572, 0.4332], ["O", 0.9483, 0.2094, 0.7373], ["O", 0.5321, 0.6844, 0.7812], ["H", 0.6795, 0.1575, 0.3334], ["H", 0.0586, 0.4774, 0.21], ["H", 0.7993, 0.7423, 0.3301], ["H", 0.1907, 0.1013, 0.2231], ["H", 0.0685, 0.0488, 0.9122], ["H", 0.6618, 0.3887, 0.9086], ["H", 0.0941, 0.5184, 0.9098], ["H", 0.7102, 0.6089, 0.91]]}, "structure_after_r2scan": {"lattice_angstrom": [[10.97, 0.0, 0.0], [-5.485, 9.5, 0.0], [0.0, 0.0, 23.493]], "sites_fractional": [["W", 0.1663, 0.6547, 0.0659], ["S", 0.8348, 0.3218, 0.9997], ["S", 0.8337, 0.3209, 0.1332], ["W", 0.334, 0.9873, 0.0656], ["S", 0.9988, 0.6556, 0.0001], ["S", 0.0005, 0.6548, 0.1336], ["W", 0.1671, 0.1549, 0.066], ["S", 0.834, 0.8223, 0.9998], ["S", 0.8331, 0.8217, 0.1337], ["W", 0.3349, 0.4878, 0.0659], ["S", 0.9994, 0.1547, 0.9995], ["S", 0.0006, 0.1547, 0.1331], ["W", 0.5, 0.8209, 0.0655], ["S", 0.1679, 0.4878, 0.9995], ["S", 0.1695, 0.489, 0.1322], ["W", 0.4989, 0.3197, 0.0665], ["S", 0.1662, 0.9869, 0.9994], ["S", 0.1682, 0.988, 0.1324], ["W", 0.6671, 0.6554, 0.0665], ["S", 0.3337, 0.3208, 0.999], ["S", 0.3332, 0.3209, 0.1332], ["W", 0.8331, 0.9879, 0.0664], ["S", 0.5012, 0.6545, 0.9987], ["S", 0.5002, 0.6552, 0.1328], ["W", 0.6672, 0.1543, 0.0663], ["S", 0.3324, 0.8203, 0.9985], ["S", 0.3335, 0.8208, 0.1325], ["W", 0.834, 0.4881, 0.0667], ["S", 0.501, 0.1541, 0.999], ["S", 0.4997, 0.1531, 0.133], ["W", 0.9993, 0.821, 0.0669], ["S", 0.6655, 0.4866, 0.0011], ["S", 0.6662, 0.4875, 0.1333], ["W", 0.0009, 0.3216, 0.0664], ["S", 0.6672, 0.9884, 0.999], ["S", 0.6658, 0.9869, 0.1329], ["O", 0.7674, 0.3303, 0.5434], ["Lu", 0.6609, 0.4142, 0.4879], ["O", 0.3521, 0.6724, 0.8614], ["O", 0.0569, 0.0548, 0.369], ["O", 0.946, 0.8677, 0.679], ["Lu", 0.3165, 0.3133, 0.528], ["Lu", 0.5303, 0.1509, 0.8481], ["O", 0.2717, 0.4704, 0.316], ["O", 0.5861, 0.6912, 0.5117], ["Lu", 0.4526, 0.7848, 0.5081], ["Lu", 0.9963, 0.1022, 0.4464], ["O", 0.524, 0.3609, 0.5588], ["O", 0.3692, 0.3625, 0.7696], ["O", 0.3784, 0.7417, 0.5979], ["Lu", 0.8964, 0.8664, 0.5888], ["O", 0.7982, 0.636, 0.5609], ["O", 0.8753, 0.9539, 0.7694], ["O", 0.7033, 0.1057, 0.8243], ["O", 0.4786, 0.2904, 0.6712], ["Lu", 0.021, 0.749, 0.7269], ["O", 0.0411, 0.4874, 0.25], ["O", 0.7904, 0.6389, 0.8922], ["Hf", 0.139, 0.9047, 0.4961], ["O", 0.9017, 0.2221, 0.4834], ["O", 0.725, 0.1514, 0.6399], ["O", 0.1578, 0.0704, 0.7633], ["O", 0.5423, 0.1952, 0.7604], ["O", 0.6539, 0.0086, 0.5407], ["Lu", 0.7142, 0.1535, 0.7337], ["O", 0.0443, 0.761, 0.8239], ["Hf", 0.3914, 0.1937, 0.4126], ["O", 0.0485, 0.0417, 0.8713], ["Lu", 0.8805, 0.8264, 0.8397], ["O", 0.2991, 0.8704, 0.4998], ["Hf", 0.0114, 0.0746, 0.7], ["O", 0.571, 0.5523, 0.6842], ["O", 0.0911, 0.569, 0.5374], ["Lu", 0.4015, 0.5124, 0.3943], ["O", 0.7769, 0.9631, 0.4227], ["O", 0.3784, 0.7496, 0.3336], ["O", 0.7002, 0.3513, 0.8826], ["O", 0.072, 0.7883, 0.4258], ["Lu", 0.5949, 0.5908, 0.5903], ["O", 0.0593, 0.6295, 0.6612], ["O", 0.0622, 0.5184, 0.3817], ["O", 0.133, 0.744, 0.3206], ["O", 0.9832, 0.3708, 0.6251], ["O", 0.1617, 0.6109, 0.7745], ["Lu", 0.6553, 0.4305, 0.7288], ["Lu", 0.3428, 0.0937, 0.7107], ["Lu", 0.875, 0.53, 0.8406], ["O", 0.8404, 0.4044, 0.767], ["Lu", 0.9025, 0.1191, 0.8295], ["O", 0.5799, 0.2273, 0.4369], ["Lu", 0.0195, 0.4393, 0.7141], ["Lu", 0.6871, 0.103, 0.4535], ["O", 0.6182, 0.9295, 0.7229], ["O", 0.8892, 0.7521, 0.3208], ["Lu", 0.5823, 0.9266, 0.6298], ["O", 0.3976, 0.9286, 0.8379], ["O", 0.1337, 0.3333, 0.5393], ["O", 0.7583, 0.4231, 0.6572], ["O", 0.3757, 0.1999, 0.8737], ["Lu", 0.2863, 0.8122, 0.4034], ["Lu", 0.9124, 0.532, 0.5899], ["O", 0.2074, 0.1837, 0.6654], ["O", 0.2313, 0.4687, 0.6981], ["O", 0.3804, 0.3032, 0.3496], ["O", 0.0922, 0.8595, 0.5779], ["O", 0.9325, 0.0766, 0.6167], ["O", 0.6862, 0.7999, 0.6275], ["Lu", 0.1114, 0.9274, 0.3233], ["O", 0.7513, 0.9069, 0.87], ["O", 0.7042, 0.1082, 0.3541], ["O", 0.2411, 0.1154, 0.4801], ["O", 0.7974, 0.6471, 0.7686], ["Lu", 0.2451, 0.8279, 0.6205], ["Lu", 0.5945, 0.244, 0.6098], ["Lu", 0.6937, 0.7644, 0.7199], ["Hf", 0.1815, 0.5874, 0.3099], ["O", 0.3681, 0.4605, 0.5997], ["O", 0.1365, 0.3177, 0.8363], ["O", 0.3154, 0.6115, 0.4518], ["Lu", 0.5993, 0.8745, 0.3575], ["O", 0.5049, 0.9038, 0.4295], ["O", 0.163, 0.0945, 0.2617], ["Hf", 0.2376, 0.2086, 0.8261], ["Lu", 0.7471, 0.7582, 0.4517], ["O", 0.6061, 0.6907, 0.379], ["O", 0.0616, 0.569, 0.8897], ["O", 0.3086, 0.0085, 0.3737], ["Lu", 0.9352, 0.6189, 0.3745], ["Lu", 0.0977, 0.4432, 0.4651], ["Lu", 0.1779, 0.2517, 0.3262], ["Lu", 0.5609, 0.8593, 0.8265], ["Hf", 0.8735, 0.204, 0.5743], ["O", 0.166, 0.3149, 0.4169], ["Lu", 0.3099, 0.5269, 0.7924], ["Hf", 0.3608, 0.3873, 0.6808], ["O", 0.4345, 0.0273, 0.6337], ["O", 0.2298, 0.8767, 0.7076], ["O", 0.9485, 0.9185, 0.4983], ["Hf", 0.2202, 0.7402, 0.84], ["Lu", 0.1997, 0.5081, 0.5991], ["O", 0.4522, 0.3913, 0.4558], ["O", 0.7797, 0.5811, 0.4332], ["O", 0.9406, 0.2059, 0.7366], ["O", 0.5279, 0.6804, 0.7806], ["H", 0.6628, 0.1587, 0.3369], ["H", 0.0087, 0.4359, 0.2153], ["H", 0.7982, 0.7435, 0.3277], ["H", 0.2175, 0.1152, 0.2274], ["H", 0.0561, 0.0529, 0.9122], ["H", 0.6638, 0.3871, 0.9114], ["H", 0.092, 0.5018, 0.8975], ["H", 0.6928, 0.6034, 0.9012]]}, "definitions": "The barrier for holes is the channel's valence edge less the insulator's, and that for electrons is the insulator's conduction edge less the channel's. By our own rule, the glass's valence edge passes over one filled level for every 20 anions, which in oxides usually puts it 0.2 to 0.7 eV under the highest, and with nitrogen can put it further. Its conduction edge passes over up to as many empty levels that are spread over fewer than ten atoms.", "run_times": ["r²SCAN and HSE06 on the channel in our DFT code, 2 runs (3 to 12 atoms): 22 to 28 s each on 16 vCPUs (AMD EPYC, Intel Xeon).", "melt, quench and vibrations of the glass with PET-MAD, 6 runs (104 atoms): 2,492 to 2,646 s each on 4 vCPUs (AMD EPYC).", "r²SCAN relaxation of the glass in our DFT code, 6 runs (104 atoms): 141 to 782 s each on 16 vCPUs (AMD EPYC, Intel Xeon).", "levels of the glass in our DFT code, once with HSE06 and twice with dielectric-dependent PBE0, 6 runs (104 atoms): 577 to 1,160 s each on 16 vCPUs (AMD EPYC, Intel Xeon).", "melt and quench of the film with PET-MAD, 16 runs (116 atoms): 1,221 to 2,185 s each on 4 vCPUs (AMD EPYC, Intel Xeon).", "relaxation of the sheet on the film with PET-MAD and D3, 16 runs (152 atoms): 418 to 865 s each on 4 vCPUs (AMD EPYC).", "r²SCAN+rVV10 relaxation of the stack in our DFT code, 15 runs (152 atoms): 86 to 176 s each on 16 vCPUs (AMD EPYC).", "r²SCAN+rVV10 relaxation of the stack in our DFT code, with no result as it stopped with an error, 2 runs: 186 to 272 s each on 16 vCPUs (AMD EPYC)."]}